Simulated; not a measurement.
{"formula": "Dy3Ni13B2", "space_group": "P6/mmm", "property": "Bader charges", "method": {"name": "r²SCAN, with Bader's analysis of the density", "program": "our DFT code", "known_error": "In our tests on ten compounds of lanthanides with 4f in the core, our DFT code's charge on the lanthanide was 0.03 to 0.08 e higher than VASP's, and no other element's differed by more."}, "notes": ["A Bader charge is not an oxidation state: in a salt it's usually smaller, and in an alloy it also counts how the atoms share the space.", "Our own script averages the atoms' charges, and gives any maximum of the density on a bond between two like atoms of a non-metal or metalloid to those atoms.", "Electrons between the atoms, as in an electride, count as an atom's unless the density has a maximum there.", "The remaining notes are on the crystal's structure and ground state.", "Dy is calculated as trivalent, with its 4f electrons held in the core, so their moment and levels are left out. Its PAW file is pslibrary's, regenerated with an added f projector that was set by agreement with VASP."], "caution": "The crystal's structure or ground state is in some doubt; see the notes after the results.", "structure": {"cell": {"a": 4.895, "c": 10.793}, "sites": [["Dy", "1a", 0, 0, 0], ["Dy", "2e", 0, 0, 0.3274], ["Ni", "3g", 0.5, 0, 0.5], ["Ni", "4h", "1/3", "2/3", 0.3198], ["Ni", "6i", 0.5, 0, 0.134], ["B", "2c", "1/3", "2/3", 0]], "relaxed_in": "r²SCAN", "starting_structure": "a calculated one from the Materials Project"}, "values": {"mean_charges_e": {"Dy": 1.6, "Ni": -0.32, "B": -0.33}, "mean_basin_volumes_Å3": {"Dy": 15.0, "Ni": 12.6, "B": 7.6}}, "ground_state": {"method": "r²SCAN", "program": "our DFT code", "energy_above_hull_meV_per_atom": 3, "magnetic_order_without_4f_moments": "antiferromagnetic", "kind_of_order_is_decided_in_this_method": false}, "notes_on_the_results": {"notes": ["The remaining notes are on the crystal's structure and ground state.", "The magnetic order is undecided, since the lowest states are too close to rank with confidence. DFT often gives a metal weak moments, outside its 4f shells, that the real one lacks, so this one's may not be real. In the real crystal, ordered 4f spins can induce such weak moments, and set their order."]}, "run_times": {"this_property": ["Our DFT code, r²SCAN single point with Bader charges (36 atoms, 300 k-points, spin-polarised): 1.8 min on 16 vCPUs (AMD EPYC)."]}}